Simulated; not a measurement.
{"formula": "Y2O3", "space_group": "Ia-3", "property": "point defect", "of": {"defect": "C on O's site"}, "method": {"name": "r²SCAN supercell at one k-point, searched from several starting structures in PBEsol, corrected for its size, and set against HSE06's band edges, with the energies of the states that are stable or nearly so from a larger supercell of 160 atoms", "program": "VASP 6.6.1, with our DFT code for the band edges and the permittivity, and pydefect 0.10.1 for the correction", "known_error": "Twenty-four acceptors' levels were 0.26 eV from measured ones on average, and mostly too deep; formation energies were 0.5 eV off for Schottky and Frenkel pairs, nearly all in halides, and a like calculation of neutral oxygen vacancies was 0.8 eV off; those tests had no larger supercell, with which 21 acceptors' error fell from 0.22 to 0.16 eV."}, "notes": ["The remaining notes are on the crystal's structure and ground state.", "The gap in r²SCAN is typically 20 to 30% too narrow, by our tests."], "caution": "The crystal's structure or ground state is in some doubt; see the notes after the results.", "structure": {"cell": {"a": 10.61}, "sites": [["Y", "8a", 0, 0, 0], ["Y", "24d", 0.2826, 0, 0.25], ["O", "48e", 0.0983, 0.1408, 0.6299]], "relaxed_in": "r²SCAN", "starting_structure": "a measured one from the Crystallography Open Database"}, "values": {"host_band_gap_eV": 5.65, "stable_charges": [4, 3, 2, 0, -1, -2], "further_charges_may_be_stable": true, "transition_levels": [{"charges": "+4/+3", "above_valence_band_eV": 2.42, "below_conduction_band_eV": 3.23}, {"charges": "+3/+2", "above_valence_band_eV": 2.42, "below_conduction_band_eV": 3.23}, {"charges": "+2/0", "above_valence_band_eV": 2.97, "below_conduction_band_eV": 2.68}, {"charges": "0/-1", "above_valence_band_eV": 3.42, "below_conduction_band_eV": 2.23}, {"charges": "-1/-2", "above_valence_band_eV": 4.2, "below_conduction_band_eV": 1.45}], "formation_energy_with_fermi_level_at_valence_band_top_eV": {"+4": -7.23, "+3": -4.81, "+2": -2.39, "+1": 0.69, "0": 3.55, "-1": 6.97, "-2": 11.18}, "formation_energy_with_fermi_level_in_mid_gap_eV": 3.27, "growth_for_these_energies": {"favours_the_defect": "most", "chemical_potentials_from_elements_at_0_K_eV": {"C": -0.21, "O": -5.87}, "in_equilibrium_with": ["solid Y₄C₇ from the Materials Project", "solid Y₂CO from Alexandria"]}, "unpaired_electrons": {"+4": 0, "+3": 1, "+2": 2, "0": 2, "-1": 1, "-2": 0}, "capture_of_a_carrier": {"charge_before": 0, "captures": "hole", "zero_phonon_line_eV": 2.86, "relaxation_energy_eV": 1.56, "mean_phonon_energy_meV": 31, "huang_rhys_factor": 50.9, "classical_barrier_to_nonradiative_capture_eV": 0.27, "emission_peak_if_radiative_eV": 1.3, "emission_width_at_300_K_eV": 0.71}}, "ground_state": {"method": "r²SCAN", "program": "our DFT code", "energy_above_hull_meV_per_atom": 0, "magnetic_order": "none"}, "notes_on_the_results": {"notes": ["Charges from +4 to −2 were calculated, in a supercell of 80 atoms whose images lie 10.6 Å apart. There, at one mean-value k-point, away from Γ, VASP relaxed 56 defect structures with PBEsol, and then, with r²SCAN, the best at each charge that the defect held. A relaxation stops, often at its first step in the second functional, once it is predicted to gain under 4 meV more in the first or 8 meV in the second, and that gain is counted. One that runs out of steps may have up to 50 meV left. The size correction (after Kumagai and Oba) uses a static permittivity of 12.8.", "Aligned by the mean electrostatic potential, HSE06's valence-band top lies 0.74 eV below r²SCAN's, and its conduction-band bottom 0.24 eV above r²SCAN's, whose gap is 4.67 eV with the supercell's settings. Unless it is said below, a deep level stays put while those edges move, so its depth changes by that edge's shift.", "With r²SCAN, VASP also relaxed the states that are stable or nearly so in a larger supercell, of 160 atoms whose images lie 15.0 Å apart, and corrected them likewise. That changed their energies by +0.15 eV at +4, +0.07 eV at +3, +0.06 eV at +2, −0.03 eV at +1, −0.01 eV at 0, 0.00 eV at −1 and +0.01 eV at −2. The results include those changes, while the structures, the relaxation that follows a capture and any other state's energy are the first cell's. Counting from the valence-band top, the first cell alone gave (+4/+2) at 2.47 eV; (+2/0) at 3.00 eV; (0/−1) at 3.41 eV; (−1/−2) at 4.19 eV.", "The level (+2/0) takes more than one electron at once (negative U), and there the charge +1 lies 0.11 eV higher.", "At a charge of −2, it has 4 Y at 2.22 to 2.32 Å, where O had 4 Y at 2.25 to 2.33 Å. At a charge of −1, with one unpaired electron and 77% of the atoms' spin on one C and one Y, it has 4 Y at 2.29 to 2.34 Å, where O had 4 Y at 2.25 to 2.33 Å. At a charge of 0, with two unpaired electrons and 58% of the atoms' spin on one C, it has 4 Y at 2.31 to 2.50 Å, where O had 4 Y at 2.25 to 2.33 Å. At a charge of +2, with two unpaired electrons and 53% of the atoms' spin on one C, it has 1 O at 1.34 Å and 1 Y at 2.41 Å, where O had 4 Y at 2.25 to 2.33 Å (of which 3 Y are now 2.62 to 3.66 Å away), and lies 1.2 Å off the site, and one O atom has moved 0.7 Å towards the defect's site. At a charge of +3, with one unpaired electron and 56% of the atoms' spin on one C, it has 2 O at 1.40 Å, where O had 4 Y at 2.25 to 2.33 Å (of which 4 Y are now 2.60 to 4.68 Å away), and lies 2.2 Å off the site.", "At a charge of 0 the defect can capture a hole from the valence-band top, which frees 2.86 eV. The atoms then move, by 6.2 amu^½ Å in mass-weighted distance, and give 1.56 eV to phonons, so the emission peaks at 1.30 eV. Of that relaxation, 0.31 eV is the correction for the cell's size, mostly for the ions' polarisation beyond it. The motion and its forces are only those within the cell. By the forces that set off that motion, the phonons' mean energy is 31 meV, and so the Huang–Rhys factor is 51. That makes the band 0.51 eV wide at half its height in the cold, and 0.71 eV at 300 K. The two states' parabolas cross 0.27 eV up, which is the classical barrier to capture without light. Any error in HSE06's gap passes into these energies. This capture is at the level (+1/0), 2.86 eV above the valence-band top and 2.79 eV below the conduction-band bottom. That isn't among the levels above, since the state at a charge of +1 misses being stable by 0.11 eV where it comes nearest. In that state, with one unpaired electron and 54% of the atoms' spin on one C, it has 1 O at 1.44 Å and 1 Y at 2.43 Å, where O had 4 Y at 2.25 to 2.33 Å (of which 3 Y are now 2.54 to 3.91 Å away), and lies 1.5 Å off the site. Stiff modes rule the phonons' mean energy, so the Huang–Rhys factor is a lower bound. The hole is taken from its band's edge, though by this method it first traps itself in this crystal, by 0.51 eV, which would lower the zero-phonon line by as much. In our tests in GaN, this method's emission peaks were 0.15 to 0.9 eV too low.", "O₂ is taken as no richer than at 1000 K and 1 bar, and all else is at 0 K. With the Fermi level less than 1.81 eV above the valence-band top, or less than 0.06 eV below the conduction-band bottom, its energy is below zero, so it would form until it had pushed the Fermi level back.", "The size correction reaches 2.1 eV in the first supercell, so the energy at a charge of +4 is less sure. The charge +3 is stable by only 0.01 eV, which is within this method's error, so it may not be stable at all. Its structure at a charge of +4 isn't described here, and may differ by bonds that are broken or made. No charge more positive than +4 was calculated, though it may reach one, so a level may be missing, and the formation energy too high. Each charge's spin was chosen in PBEsol, at a k-point that splits degenerate levels, so a higher one may be the true one. At a charge of +3 it has moved so far that it is really an interstitial beside a vacancy. Only the nearest neighbours are listed, so longer bonds may be left out. HSE06 often makes so wide a gap too narrow, by a few tenths of an eV or, in the widest, by over 2 eV, so levels may lie further from one edge or both than is given, and one just inside the true gap may be missed. The edges' error also passes into the formation energies of charged states, and of those with a shallow or localised carrier.", "The remaining notes are on the crystal's structure and ground state.", "Only estimates put some other structures of this formula higher, so one may still be lower. They rest partly on a stored DFT result in ABINIT's r²SCAN, shifted by a fit to the scale of our DFT code's r²SCAN, and partly on structures that a learned potential relaxed, and DFT didn't."]}, "run_times": {"this_property": ["Our DFT code, r²SCAN single point (40 atoms, 3×3×3 k-mesh): 11 s on 4 vCPUs (Intel Xeon 6975P-C).", "Our DFT code, HSE06 single point with band energies (40 atoms, 2×2×2 k-mesh, bands at 2 k-points): 1.7 min on 16 vCPUs (AMD EPYC).", "Our DFT code, r²SCAN single point with band energies (40 atoms, 32 k-points, bands at 4 k-points): 79 s on 4 vCPUs (AMD EPYC 7R43).", "Our DFT code, r²SCAN DFPT Γ-point phonons, permittivity and Born charges with their ground state (40 atoms, 3×3×3 k-mesh, further k-points of its own for the field's response): 6 s on one H100 GPU.", "pydefect, finite-size charge corrections, 55 runs: 2 to 4 s each on 4 vCPUs, summing to 2.2 min.", "Its runs, timed or not, include those on the perfect crystal, and any on an element, but not those behind its hull of competing phases."]}}